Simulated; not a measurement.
{"formula": "Cs3Cd2GeBr9", "space_group": "P-3m1", "property": "band gap", "method": {"name": "HSE06, without phonons or spin–orbit coupling, but for the values that name the coupling", "program": "dft", "known_error": "In our tests on 31 oxides and halides of Zn, Cd, Ga, In, Ge, Sn or Sb, HSE06's gap was nearly always narrower than the measured one, by 0.55 eV on average."}, "structure": {"cell": {"a": 7.774, "c": 9.519}, "sites": [["Cs", "1a", 0, 0, 0], ["Cs", "2d", "1/3", "2/3", 0.3332], ["Cd", "2d", "1/3", "2/3", 0.8332], ["Ge", "1b", 0, 0, 0.5], ["Br", "3e", 0.5, 0, 0], ["Br", "6i", 0.1667, 0.8333, 0.6664]], "relaxed_in": "r²SCAN+rVV10", "starting_structure": "a calculated one from the Alexandria database"}, "values": {"band_gap_eV": 1.67, "gap_type": "indirect", "valence_top_at": "H", "conduction_bottom_at": "A", "least_direct_gap_eV": 2.84, "least_direct_gap_at": "A", "band_gap_with_spin_orbit_eV": 1.65}, "ground_state": {"method": "r²SCAN+rVV10", "program": "dft", "energy_above_hull_meV_per_atom": 16, "band_gap_eV": 1.25, "magnetic_order": "none"}, "notes_on_the_results": {"notes": ["The gap with spin–orbit coupling is HSE06's, less the 0.02 eV that the coupling takes from the gap in r²SCAN on this structure."]}, "run_times": {"this_property": ["HSE06 single point with band energies (15 atoms, 36 k-points, bands at 4 k-points): 42 s on 16 vCPUs (Intel Xeon).", "r²SCAN single point, 2 runs (15 atoms): 14 s (18 k-points) and 36 s (100 k-points) on 4 vCPUs (Intel Xeon).", "r²SCAN single point with band energies, 2 runs (15 atoms, 18 k-points): 12 s (bands at 43 k-points) and 25 s (bands at 45 k-points) on 16 vCPUs (Intel Xeon).", "r²SCAN+SOC single point with band energies (15 atoms, 18 k-points, with a search for the band edges over many further k-points): 22 s on 16 vCPUs (Intel Xeon).", "Together these used 30 vCPU-minutes.", "Of these, the runs added for a study of the band edges with spin–orbit coupling (methods run: r²SCAN, r²SCAN+SOC) used 19 vCPU-minutes.", "A calculation may also rest on runs that weren't added for it."]}}